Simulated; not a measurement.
{"formula": "ScIr2PdB", "space_group": "P4/mmm", "property": "orbital make-up of the electronic states", "method": {"name": "r²SCAN, with Löwdin's projections of the states", "program": "our DFT code", "known_error": "In our tests on 61 crystals, our DFT code and VASP agreed within 0.05 eV on a centre and 1 point on a share nine times in ten, but another choice of orbitals often changes a share by 10 to 60% of itself, and typically moves a centre by 0.1 eV, or by 0.3 for an early metal's d and 0.7 for a metal's p."}, "notes": ["Our DFT code projects the states on free atoms' orbitals, made orthogonal by Löwdin's method, and our own script averages over energy, so counts and shares are approximate.", "A shell's centre is the mean energy of the middle 80% of its filled states, over all its element's atoms, and its marks are the means around their 10% and 90% points. Its count includes its share of the bonds, so a formally empty shell has one too.", "Energies are from the Fermi level, and states are counted down to −12 eV, or −17 for Sc 3d and B 2p. A shell may have gaps between its marks, so its centre is a mean and needn't be a level. Weight in a distant band can pull a mark far out, and the centre too.", "Densities of states are of both spins, and are converged to about 5%, except beside narrow peaks and in dips. Those at the Fermi level are averaged over about 0.1 eV, so beside a steep edge they take in its tail.", "The rest of the states lies in shells that aren't named, such as most elements' outer s, or in no orbital, as between the atoms. Most metals' empty p shells aren't projected on, so their neighbours' counts and shares take in part of that weight.", "The d shell of Sc is wide enough to take in part of the neighbours' states, so its weight in the filled states and at the Fermi level can be too high.", "These states are calculated without spin–orbit coupling, which would split Ir 5d."], "values": {"filled_shells": {"Sc 3d": {"electrons_per_atom": 1.7, "centre_eV": -3.05, "lower_mark_eV": -5.4, "upper_mark_eV": -1.4}, "Ir 5d": {"electrons_per_atom": 8.0, "centre_eV": -3.2, "lower_mark_eV": -6.1, "upper_mark_eV": -1.1}, "Pd 4d": {"electrons_per_atom": 9.2, "centre_eV": -3.94, "lower_mark_eV": -6.2, "upper_mark_eV": -1.7}, "B 2p": {"electrons_per_atom": 2.6, "centre_eV": -5.52, "lower_mark_eV": -7.8, "upper_mark_eV": -2.1}}, "states_at_the_fermi_level_per_eV_per_atom": 0.13, "mean_states_per_eV_per_atom_in_ranges_from_the_fermi_level": {"−1.5 to 0 eV": 0.5, "−0.3 to 0 eV": 0.086, "0 to 0.3 eV": 0.21, "0 to 1.5 eV": 0.38}, "shares_at_the_fermi_level_percent": {"Ir 5d": 32, "Pd 4d": 27, "B 2p": 13, "Sc 3d": 6, "the rest": 21}, "states_at_the_fermi_level_per_eV_per_atom_of_its_element": {"Sc 3d": 0.039, "Ir 5d": 0.1, "Pd 4d": 0.17, "B 2p": 0.086}}, "structure": {"cell": {"a": 4.123, "c": 4.174}, "sites": [["Sc", "1a", 0, 0, 0], ["Ir", "2e", 0, 0.5, 0.5], ["Pd", "1c", 0.5, 0.5, 0], ["B", "1d", 0.5, 0.5, 0.5]], "relaxed_in": "r²SCAN", "starting_structure": "a calculated one from the Alexandria database"}, "ground_state": {"method": "r²SCAN", "program": "our DFT code", "energy_above_hull_meV_per_atom": 109, "magnetic_order": "none"}, "notes_on_the_results": {"notes": ["Within 1.5 eV of the Fermi level the density of states, per eV and atom and averaged over about 0.1 eV, is highest (1.47) at the upper end of that range. Within 1.5 eV of the Fermi level it is lowest (0.071) at −0.15 eV."]}, "run_times": {"this_property": ["Our DFT code, r²SCAN single point with density of states (5 atoms, 9×9×9 k-mesh, 16×16×16 k-mesh for the density of states): 34 s on 4 vCPUs (Intel Xeon)."]}}